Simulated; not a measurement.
{"formula": "VZn2", "space_group": "I4/mmm", "property": "orbital make-up of the electronic states", "method": {"name": "r²SCAN, with Löwdin's projections of the states", "program": "our DFT code", "known_error": "In our tests on 61 crystals, our DFT code and VASP agreed within 0.05 eV on a centre and 1 point on a share nine times in ten, but another choice of orbitals often changes a share by 10 to 60% of itself, and typically moves a centre by 0.1 eV, or by 0.3 for an early metal's d and 0.7 for a metal's p."}, "notes": ["Our DFT code projects the states on free atoms' orbitals, made orthogonal by Löwdin's method, and our own script averages over energy, so counts and shares are approximate.", "A shell's centre is the mean energy of the middle 80% of its filled states, over all its element's atoms, and its marks are the means around their 10% and 90% points. Its count includes its share of the bonds, so a formally empty shell has one too.", "In our tests against measurement (in arXiv:1505.05245 and arXiv:2007.11150), r²SCAN put the d states of Zn and Cd 1.6 to 3.2 eV too high.", "Energies are from the Fermi level, and states are counted down to −17 eV. A shell may have gaps between its marks, so its centre is a mean and needn't be a level. Weight in a distant band can pull a mark far out, and the centre too.", "Densities of states are of both spins, and are converged to about 5%, except beside narrow peaks and in dips. Those at the Fermi level are averaged over about 0.1 eV, so beside a steep edge they take in its tail.", "The rest of the states lies in shells that aren't named, such as most elements' outer s, or in no orbital, as between the atoms. Most metals' empty p shells aren't projected on, so their neighbours' counts and shares take in part of that weight.", "The remaining notes are on the crystal's structure and ground state.", "r²SCAN's large moments on V made several metals' volumes over 5% too large in our tests."], "caution": "The crystal's structure or ground state is in some doubt; see the notes after the results.", "structure": {"cell": {"a": 2.627, "c": 12.012}, "sites": [["V", "2a", 0, 0, 0], ["Zn", "4e", 0, 0, 0.3327]], "relaxed_in": "r²SCAN", "starting_structure": "a calculated one from the Alexandria database"}, "values": {"filled_shells": {"V 3d": {"electrons_per_atom": 4.2, "centre_eV": -1.56, "lower_mark_eV": -3.7, "upper_mark_eV": -0.5}, "Zn 3d": {"electrons_per_atom": 10.0, "centre_eV": -7.66, "lower_mark_eV": -8.3, "upper_mark_eV": -7.1}}, "states_at_the_fermi_level_per_eV_per_atom": 0.31, "mean_states_per_eV_per_atom_in_ranges_from_the_fermi_level": {"−1.5 to 0 eV": 0.68, "−0.3 to 0 eV": 0.41, "0 to 0.3 eV": 0.24, "0 to 1.5 eV": 0.44}, "shares_at_the_fermi_level_percent": {"V 3d": 65, "Zn 3d": 1, "the rest": 33}, "states_at_the_fermi_level_per_eV_per_atom_of_its_element": {"V 3d": 0.6, "Zn 3d": 0.006}}, "ground_state": {"method": "r²SCAN", "program": "our DFT code", "energy_above_hull_meV_per_atom": 0, "magnetic_order": "antiferromagnetic"}, "notes_on_the_results": {"notes": ["Within 1.5 eV of the Fermi level the density of states, per eV and atom and averaged over about 0.1 eV, is highest (1.05) at −1.25 eV. It stays above half of that from −1.98 to −0.58 eV, which reaches beyond those 1.5 eV. Within 1.5 eV of the Fermi level it is lowest (0.18) at +0.35 eV.", "The remaining notes are on the crystal's structure and ground state.", "Only some starts reach its moments, and DFT often gives such a metal moments that the real one lacks, so this one's may not be real.", "In its magnetic order, a distortion strains the crystal by up to 1.0%, which is averaged out in the structure that is given."]}, "run_times": {"this_property": ["Our DFT code, r²SCAN single point with density of states (6 atoms, 10×10×10 k-mesh, 18×18×18 k-mesh for the density of states, spin-polarised): 53 s on 16 vCPUs (AMD EPYC)."]}}